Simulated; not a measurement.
{"formula": "Ca2Ru2BP2", "space_group": "C2/m", "property": "Mössbauer parameters", "of": {"nucleus": "99Ru"}, "method": {"name": "r²SCAN", "program": "dft", "known_error": "In our tests its isomer shifts missed 11 measured ones by 0.06 mm/s on average, of a range of 1.9."}, "notes": ["The parameters are for atoms at rest. Velocities are for the γ ray of 89.4 keV. The coupling is eQVzz, for the excited level's tabulated quadrupole moment Q of +231 mb (Stone, IAEA, INDC(NDS)-0833, 2021).", "The isomer shift is against Ru metal, from the density at the nucleus by a straight line that is fitted to the measured shifts of 11 sites. Four of those are complex ions, which we calculated in salts of our own choice. We haven't compared this nucleus's calculated couplings with measured ones."], "structure": {"cell": {"a": 11.123, "b": 4.001, "c": 6.9, "beta": 125.93}, "sites": [["Ca", "4i", 0.435, 0, 0.6833], ["Ru", "4i", 0.1982, 0, 0.0821], ["B", "2a", 0, 0, 0], ["P", "4i", 0.1869, 0, 0.7328]], "relaxed_in": "r²SCAN", "starting_structure": "a calculated one from the Alexandria database"}, "values": {"sites": {"Ru": {"isomer_shift_mm_per_s": -0.12, "quadrupole_coupling_mm_per_s": 0.36, "Vzz_1e21_V_per_m2": 4.66, "asymmetry": 0.09, "Vzz_axis": "at 38° to its shortest bond (to B)"}}}, "ground_state": {"method": "r²SCAN", "program": "dft", "energy_above_hull_meV_per_atom": 53, "magnetic_order": "none"}, "notes_on_the_results": {"notes": ["By Löwdin's projections, Ru's d orbitals hold 7.41 electrons, and dxy + dx²−y² − (dxz + dyz)/2 − dz² is −0.08, with z along the axis of Vzz. These counts move charge from anions to cations, so they compare only between sites with like neighbours, and to about 0.03 electron. A positive imbalance makes Vzz more positive, but uneven p orbitals, which aren't counted, often outweigh it."]}, "run_times": {"this_property": ["r²SCAN single point with electric field gradients, 2 runs (7 atoms): 10 s (1,536 k-points) and 22 s (3,200 k-points) on 16 vCPUs (AMD EPYC).", "r²SCAN single point (7 atoms, 672 k-points): 29 s on 4 vCPUs (AMD EPYC).", "Together these used 10 vCPU-minutes."]}}